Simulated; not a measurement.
{"formula": "PbMgCoF6", "space_group": "P-31c", "property": "refractive index and optical absorption", "method": {"name": "r²SCAN+U by independent particles, moved to HSE06's gap, without excitons, local fields, phonons or spin–orbit coupling", "program": "dft", "known_error": "We have no test on magnets, and in our tests on 54 other crystals with direct gaps over 1.2 eV, it missed the refractive index measured below the gap by 3% on average."}, "notes": ["In a magnet one shift for all transitions is crude, and those within an ion's own shell, which colour many such crystals, are missing. If p, d or f levels of Pb form a band edge, spin–orbit coupling mixes them, which can brighten a weak or forbidden transition, though not one that parity forbids, and can shrink the spread between polarisations.", "The onsets share the error of HSE06's gap. In our tests on 44 magnetic insulators of 3d metals, HSE06 missed the measured gap, mostly an edge of absorption, by 0.7 eV on average, and was usually too wide.", "Coordinates of k are in the reciprocal axes of the conventional cell.", "The remaining notes are on the crystal's structure and ground state.", "In our tests on five chlorides and bromides, the gap in r²SCAN with a U was up to 1.5 eV too narrow. We have tested no fluoride, whose gap may be several eV too narrow.", "r²SCAN+U can choose the wrong magnetic order, or give one to a crystal that really has none."], "caution": "The crystal's structure or ground state is in some doubt; see the notes after the results.", "structure": {"cell": {"a": 5.337, "c": 10.42}, "sites": [["Pb", "2b", 0, 0, 0], ["Mg", "2c", "1/3", "2/3", 0.25], ["Co", "2d", "2/3", "1/3", 0.25], ["F", "12i", 0.0079, 0.3696, 0.1458]], "relaxed_in": "r²SCAN+U (U = 2.3 eV on Co)", "starting_structure": "a calculated one from the Alexandria database"}, "values": {"refractive_index_at_long_wavelengths": 1.57, "electronic_permittivity": 2.47, "refractive_index_at_589_nm": 1.59, "birefringence_at_long_wavelengths": 0.001, "birefringence_at_589_nm": 0.001, "abbe_number": 49, "onset_of_direct_absorption_at_1_per_μm_eV": 5.7, "onset_above_band_gap_eV": 0.66, "onset_of_direct_absorption_at_10_per_μm_eV": 6.58, "direct_absorption_at_589_nm_per_μm": 0, "efficiency_of_an_ideal_solar_cell_0.5_μm_thick_by_direct_absorption_percent": 0.0}, "ground_state": {"method": "r²SCAN+U", "program": "dft", "energy_above_hull_meV_per_atom": 25, "magnetic_order": "ferromagnetic", "kind_of_order_is_decided_in_this_method": false}, "notes_on_the_results": {"notes": ["Every transition is moved up by 1.15 eV, which makes the least direct gap 5.08 eV, as in HSE06. The band gap in HSE06 is 5.05 eV, and without phonons nothing is absorbed between the two.", "The transition across r²SCAN+U's least direct gap, at a point near k = (0.66, −0.33, 0.12), is forbidden or nearly so: its Kane energy 2|p|²/m is under 0.01 eV. The first transition at that point whose mean Kane energy is 1 eV or more lies 1.92 eV higher.", "Direct absorption that is under 1 per μm, but can still matter in a thick piece, begins at the least direct gap of 5.08 eV.", "Some polarisation reaches 1 per μm at 5.66 eV, and at 5.96 eV all of them do, a spread of 0.30 eV. By axis, it is first reached at 5.66 eV across c and 5.96 eV along c. In between, the strongest absorption falls back to 1.5 per μm, at 5.95 eV.", "Up to 12 eV, the mean ε₂, smoothed by 0.1 eV, has peaks of 2.5 at 8.4 eV, 2.6 at 9.3 eV and 2.1 at 10.6 eV.", "The remaining notes are on the crystal's structure and ground state.", "The magnetic order is undecided, since the lowest states are too close to rank with confidence.", "The gap depends on the order: in r²SCAN+U and on the same k-points, another state, with opposed spins and no net moment, has a gap that is 0.09 eV wider."]}, "run_times": {"this_property": ["HSE06 single point with band energies (18 atoms, 32 k-points, bands at 1 k-point, spin-polarised): 58 s on 16 vCPUs (Intel Xeon).", "r²SCAN+U single point with independent-particle optics (18 atoms, 196 k-points, 151 bands, k·p interpolation between the k-points, spin-polarised): 66 s on 16 vCPUs (Intel Xeon).", "r²SCAN+U single point with independent-particle optics (18 atoms, 196 k-points, 1 k-point for the optics, 42 empty bands, spin-polarised): 37 s on 16 vCPUs (Intel Xeon).", "Together these used 43 vCPU-minutes."]}}